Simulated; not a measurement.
{"formula": "Fe6PdPt5", "space_group": "Immm", "property": "electric field gradients and quadrupole couplings", "method": {"name": "r²SCAN", "program": "our DFT code", "known_error": "These runs use our DFT code's usual PAW data, as the ground state did."}, "notes": ["The gradients are for atoms at rest. Vzz is the tensor's principal value of largest size. A coupling is the size of eQVzz/h, for the isotope's tabulated quadrupole moment Q (Stone, IAEA, INDC(NDS)-0833, 2021). A site's number counts its element's sites in the structure's order.", "Spin–orbit coupling is left out, which can move the gradients at and beside Pt. In our tests it moved some heavy elements' by next to nothing, and Bi's in Bi₂Se₃ by over half.", "The gradients are those of the magnetic state, whose order, uneven filling of the orbitals or slight distortion can give a site a gradient or an asymmetry that the structure's symmetry forbids. Where it makes a site's atoms differ, the largest is given. An NQR line leaves out the hyperfine field of that order, which would split it.", "The remaining notes are on the crystal's structure and ground state.", "r²SCAN puts the magnetic metals Cr, Fe and Co too low in energy beside many of their compounds, so one that has been made can seem unstable, most of all where that element is among its competing phases.", "r²SCAN can give a metal moments that are too large, or that the real one lacks, and can choose the wrong order."], "caution": "Some of these results are doubtful; see the notes after them.", "structure": {"cell": {"a": 3.863, "b": 7.441, "c": 11.582}, "sites": [["Fe", "4g", 0, 0.2504, 0], ["Fe", "8l", 0, 0.2497, 0.333], ["Pd", "2b", 0, 0.5, 0.5], ["Pt", "2c", 0.5, 0.5, 0], ["Pt", "4i", 0, 0, 0.1651], ["Pt", "4j", 0.5, 0, 0.3327]], "relaxed_in": "r²SCAN", "starting_structure": "a calculated one from the Alexandria database"}, "values": {"sites": {"Fe1": {"Vzz_1e21_V_per_m2": 2.64, "asymmetry": 0.43}, "Fe2": {"Vzz_1e21_V_per_m2": 2.86, "asymmetry": 0.2}, "Pd": {"Vzz_1e21_V_per_m2": 4.5, "asymmetry": 0.12, "isotope": "105Pd", "quadrupole_coupling_size_MHz": 71.9, "highest_NQR_line_MHz": 21.5}, "Pt1": {"Vzz_1e21_V_per_m2": 7.2, "asymmetry": 0.01, "Vzz_axis": "along b"}, "Pt2": {"Vzz_1e21_V_per_m2": 6.66, "asymmetry": 0.02, "Vzz_axis": "along b"}, "Pt3": {"Vzz_1e21_V_per_m2": 7.75, "asymmetry": 0.07, "Vzz_axis": "along b"}}}, "ground_state": {"method": "r²SCAN", "program": "our DFT code", "energy_above_hull_meV_per_atom": 1, "magnetic_order": "ferromagnetic"}, "notes_on_the_results": {"notes": ["By Löwdin's projections in our DFT code, Pt1's d orbitals hold 9.05 electrons, and dxy + dx²−y² − (dxz + dyz)/2 − dz² is −0.04, with z along the axis of Vzz; Pt2's d orbitals hold 9.07 electrons, and dxy + dx²−y² − (dxz + dyz)/2 − dz² is −0.03, with z along the axis of Vzz; Pt3's d orbitals hold 9.06 electrons, and dxy + dx²−y² − (dxz + dyz)/2 − dz² is −0.05, with z along the axis of Vzz. These counts move charge from anions to cations, so they compare only between sites with like neighbours, and to about 0.03 electron. A positive imbalance makes Vzz more positive, but uneven p orbitals, which aren't counted, often outweigh it.", "The gradient at Pd, Pt1, Pt2 and Pt3 is what is left of large parts that cancel. In our repeats of gradients over 0.3 × 10²¹ V/m² that passed our other checks, our DFT code's and VASP's sizes differed by over a quarter at 3 of 36 sites of Pd.", "At Fe1, Fe2 and Pd, a coarser mesh of k-points may change the gradient by up to a quarter, or by 0.04 × 10²¹ V/m² where it is small.", "We haven't compared a gradient at Pt1, Pt2 and Pt3 with measurement, so the known error doesn't cover it."]}, "run_times": {"this_property": ["Our DFT code, r²SCAN single point with electric field gradients (12 atoms, 1,152 k-points, spin-polarised): 2.4 min on 16 vCPUs (Intel Xeon).", "Our DFT code, r²SCAN single point with electric field gradients on a coarser k-mesh as a check (12 atoms, 540 k-points, spin-polarised): 3.2 min on 4 vCPUs (Intel Xeon).", "Our DFT code, r²SCAN single point (12 atoms, 540 k-points, spin-polarised): 53 s on 16 vCPUs (AMD EPYC).", "Together these used 65 vCPU-minutes."]}}